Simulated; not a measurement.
{"formula": "BeO", "space_group": "P6_3mc", "property": "a dopant's or impurity's charge states, levels and formation energy", "of": {"defect": "Sr on Be's site"}, "series": ["Guests on Be's site in BeO (P6_3mc)", "Sr on Be's site in different crystals"], "results": {"r²SCAN": {"method": {"name": "r²SCAN supercell at one k-point, searched from several starting structures in PBEsol, corrected for its size, and set against HSE06's band edges, with the energies of the states that are stable or nearly so from a larger supercell of 224 atoms", "program": "VASP 6.6.1 for the supercells and the alignment of the band edges, and our DFT code for the host's permittivities, gap in HSE06 and competing phases, with our own scripts for the search, the relaxations and the size correction", "known_error": "As it's run here, against 16 measured levels of s and p elements on a site (12 in Si or Ge), this method was 0.09 eV off on average, or 7% of the gap (34% at worst), where guessing mid-gap is 31% off. That passed our mark. It gave no value for 2 more. The tests of the method as it's run here weren't blind: the calculation, and our rules for which values count, were refined after results on those cases had been seen, though nothing was fitted to them. Localised holes have come out as much as 0.8 eV too deep, which for Zn in Ga₂O₃ was 108% of the measured depth. Formation energies were checked only for 8 interstitial 3d metals in Si, and were 0.43 eV (16%) from measured ones on average, and mostly too low.", "formation_energies": "They are VASP's, all lowered by 0.05 eV, which is our DFT code's difference from it on single points at a charge of 0, each with its own elements. That is because VASP's PAW files here are lighter."}, "values": {"host_band_gap_in_HSE06_eV": 9.56, "stable_charges": [1, 0, -2], "transition_levels": [{"charges": "+1/0", "rests_on": "the carrier's orbital in the distorted cell without it, which avoids self-interaction", "above_valence_band_eV": 1.5, "below_conduction_band_eV": 8.06, "kind": "hole localised at the defect"}, {"charges": "0/-2", "above_valence_band_eV": 9.05, "below_conduction_band_eV": 0.51}], "formation_energy_with_fermi_level_at_valence_band_top_eV": {"+1": 4.21, "0": 5.72, "-1": 15.07, "-2": 23.82}, "formation_energy_with_fermi_level_in_mid_gap_eV": 5.72, "growth_for_these_energies": {"favours_the_defect": "most", "chemical_potentials_from_elements_at_0_K_eV": {"Sr": -0.1, "Be": -0.05}, "in_equilibrium_with": ["solid SrBe₃O₄ from the Materials Project"]}, "unpaired_electrons": {"+1": 1, "0": 0, "-2": 0}, "capture_of_a_carrier": {"charge_before": 1, "captures": "electron", "zero_phonon_line_eV": 8.06, "relaxation_energy_eV": 1.18, "mean_phonon_energy_meV": 107, "huang_rhys_factor": 11.0, "classical_barrier_to_nonradiative_capture_eV": 10.03, "emission_peak_if_radiative_eV": 6.88, "emission_width_at_300_K_eV": 0.85}}, "bader_charges": {"method": "Bader's partition of r²SCAN's density in our DFT code, on VASP's structures and spins, in units of e. They are usually much smaller than formal charges.", "doubt": "For this defect, or for many in silicon, our DFT code warned of the partition, or left some electrons in basins without a nucleus. So all these charges may be far off.", "by_the_cell's_charge": {"0": {"guest": 1.49, "atom_that_it_replaces": 1.76, "nearest_neighbours": [{"element": "O", "count": 4, "mean_charge": -1.69, "in_the_perfect_crystal": -1.76}]}, "−2": {"guest": 1.37, "atom_that_it_replaces": 1.76, "nearest_neighbours": [{"element": "Be", "count": 2, "mean_charge": 1.69, "in_the_perfect_crystal": 1.76}, {"element": "O", "count": 4, "mean_charge": -1.71, "in_the_perfect_crystal": -1.76}]}}}, "second_code": {"method": "Our DFT code repeated the stable states in r²SCAN as single points on VASP's structures and spins, with its own PAW files and its own energies of the elements. It then searched each for a lower electronic state, with the spin free and the atoms held. The structures, the band edges, any change in a larger supercell and any hydrogen-like estimate are taken from the first calculation, so those aren't checked. For a localised carrier only the closed shell at its structure was repeated, since its energy is taken from that.", "levels_above_valence_band": {"(+1/0)": {"VASP_eV": 1.5, "dft_eV": 1.47, "difference_as_percent_of_the_gap": -0.4}, "(0/−2)": {"VASP_eV": 9.05, "dft_eV": 9.03, "difference_as_percent_of_the_gap": -0.2}}, "formation_energy_from_the_elements_in_mid_gap": {"VASP_eV": 5.72, "dft_eV": 5.66, "difference_as_percent": -0.9}, "search_by_charge": {"0": "It found no state more than 0.05 eV lower.", "−2": "It found no state more than 0.05 eV lower."}}}, "HSE06": {"method": {"name": "HSE06 supercell at one k-point, with the atoms relaxed from where r²SCAN left them after a search in PBEsol, and corrected for its size, with r²SCAN's changes of energy in a larger supercell of 224 atoms", "program": "Our DFT code, after the semilocal runs in VASP 6.6.1, with our own scripts for the search, the relaxations and the size correction", "known_error": "As it's run here, against 18 measured levels of s and p elements on a site (13 in Si or Ge), this method was 0.08 eV off on average, or 9% of the gap (36% at worst), and mostly too high, where guessing mid-gap is 32% off. That passed our mark. The tests of the method as it's run here weren't blind: the calculation, and our rules for which values count, were refined after results on those cases had been seen, though nothing was fitted to them. It usually binds a localised hole less deeply than the study in r²SCAN does."}, "values": {"host_band_gap_eV": 9.56, "stable_charges": [1, 0, -2], "transition_levels": [{"charges": "+1/0", "above_valence_band_eV": 0.57, "below_conduction_band_eV": 8.99}, {"charges": "0/-2", "above_valence_band_eV": 8.88, "below_conduction_band_eV": 0.68}]}}, "DD-RSH-CAM": {"method": {"name": "DD-RSH-CAM supercell at one k-point, with the atoms relaxed from where r²SCAN left them after a search in PBEsol, and corrected for its size, with r²SCAN's changes of energy in a larger supercell of 224 atoms", "program": "Our DFT code, after the semilocal runs in VASP 6.6.1, with our own scripts for the search, the relaxations and the size correction", "known_error": "As it's run here, against 16 measured levels of s and p elements on a site (13 in Si or Ge), this method was 0.10 eV off on average, or 10% of the gap (42% at worst), and mostly too high, where guessing mid-gap is 31% off. That passed our mark. It gave no value for 2 more. The tests of the method as it's run here weren't blind: the calculation, and our rules for which values count, were refined after results on those cases had been seen, though nothing was fitted to them. Localised holes have come out over 1 eV too deep, which for Li in MgO is over 150% of the measured depth."}, "values": {"host_band_gap_eV": 11.66, "stable_charges": [2, 1, 0, -2], "transition_levels": [{"charges": "+2/+1", "above_valence_band_eV": 1.42, "below_conduction_band_eV": 10.24}, {"charges": "+1/0", "above_valence_band_eV": 2.02, "below_conduction_band_eV": 9.65}, {"charges": "0/-2", "above_valence_band_eV": 10.37, "below_conduction_band_eV": 1.29}], "capture_of_a_carrier": {"charge_before": 1, "captures": "electron", "zero_phonon_line_eV": 9.65, "relaxation_energy_eV": 1.38, "mean_phonon_energy_meV": 106, "huang_rhys_factor": 13.0, "classical_barrier_to_nonradiative_capture_eV": 12.33, "emission_peak_if_radiative_eV": 8.26, "emission_width_at_300_K_eV": 0.92}}}}, "agreement": "The functionals r²SCAN, HSE06 and DD-RSH-CAM agree that this defect can turn positive (a donor level) or negative (an acceptor level), but not on its charges: in r²SCAN and HSE06 it is stable at a charge of +1, 0 and −2; in DD-RSH-CAM at +2, +1, 0 and −2. A level counts here however deep it is, and needn't dope the crystal. Of the levels that can be compared, (+1/0) differs most: r²SCAN, HSE06 and DD-RSH-CAM put it 16%, 6% and 17% of the way up their gaps, and differ by 11% of the gap. These results aren't independent: the hybrids start from r²SCAN's structures and spins, or from each other's, and try no other charge, and r²SCAN takes HSE06's band edges.", "formation_energy_from_the_elements_in_mid_gap": {"about": "The guest comes from its element at 0 K, and any atom that it replaces returns to its own, so no compound limits their chemical potentials. The Fermi level is in the middle of HSE06's gap, and each method has its own lowest charge there. The elements have r²SCAN's structures and magnetic orders in each method, but for weak moments and moves worth under 0.05 eV, and any change that r²SCAN found in a larger supercell is added in each. Unless it's noted otherwise, the r²SCAN and rev-vdW-DF2 values are VASP's, shifted by our DFT code's difference from it on single points in r²SCAN. The HSE06 value comes from the same code and supercells as its levels, with no dispersion forces. The rev-vdW-DF2 value comes from single points in VASP on r²SCAN's structures and spins, at each charge within 0.5 eV of the lowest in r²SCAN. HSE06's and rev-vdW-DF2's formation energies haven't been checked against measurements.", "r²SCAN": {"program": "VASP, shifted towards our DFT code", "charge": 0, "energy_eV": 5.66}, "HSE06": {"program": "our DFT code", "charge": 0, "energy_eV": 5.6, "by_charge_with_fermi_level_at_valence_band_top_eV": {"+1": 5.03, "0": 5.6, "−2": 23.36}}, "rev-vdW-DF2": {"program": "VASP, shifted towards our DFT code", "charge": 0, "energy_eV": 5.66}, "agreement": {"on_the_sign": "they agree", "spread_eV": 0.06, "spread_as_percent_of_the_mean_size": 1}}, "explaining_quantities": {"about": "These are for the first supercell, and the charges that came out stable, except those whose energy is only an estimate. Each functional relaxes from the last one's structure, and stops once it's predicted to gain under 8 meV more (16 in r²SCAN, after its first step), so distances may be a few hundredths of an Å off its own minimum, or still the last one's. One k-point can split bonds that should be equal, by as much as 6% for a soft centre in a narrow gap, and so a splitting of that size doesn't show a real distortion. A guest's move off its site may be false too. Orbitals are Kohn–Sham ones at the supercell's one k-point, which misses the band edges, and count from that functional's own valence-band top with no correction for the cell's charge, so they aren't transition levels. The nearest atoms needn't all be bonded.", "host_band_edges_on_r²SCAN's_structure_with_the_mean_potentials_aligned": {"r²SCAN": {"valence_band_top_eV": 0.0, "conduction_band_bottom_eV": 8.57}, "HSE06": {"valence_band_top_eV": -0.89, "conduction_band_bottom_eV": 8.67}}, "host_static_permittivity_in_r²SCAN_principal_values": [6.7, 6.7, 7.5], "r²SCAN": {"moments_and_shares": "within VASP's atomic spheres", "nearest_atoms_of_the_replaced_atom_Å": {"O": [1.64, 1.64, 1.64, 1.65]}, "by_charge": {"+1": {"nearest_atoms_Å": {"O": [2.14, 2.14, 2.14, 2.14]}, "guest_off_its_site_Å": 0.11, "largest_move_of_a_host_atom_Å": 0.59, "percent_of_the_trapped_carrier_on_the_guest": 13}, "0": {"no_atom_moved_in_this_functional": true, "nearest_atoms_Å": {"O": [2.14, 2.14, 2.15, 2.14, 2.67]}, "guest_off_its_site_Å": 0.05, "largest_move_of_a_host_atom_Å": 0.54, "the_cell's_moment_μB": 0, "highest_filled_orbital": {"eV": 0.41, "percent_on_the_guest": 11}, "lowest_empty_orbital": {"eV": 8.97, "percent_on_the_guest": 8}}, "-2": {"nearest_atoms_Å": {"O": [2.14, 2.15, 2.16, 2.18], "Be": [2.5, 2.52]}, "guest_off_its_site_Å": 0.07, "largest_move_of_a_host_atom_Å": 0.56, "the_cell's_moment_μB": 0, "highest_filled_orbital": {"eV": 5.87, "percent_on_the_guest": 12}, "lowest_empty_orbital": {"eV": 9.0, "percent_on_the_guest": 19}}}}, "HSE06": {"moments_and_shares": "Hirshfeld's and Voronoi's, in our DFT code", "nearest_atoms_of_the_replaced_atom_Å": {"O": [1.64, 1.64, 1.64, 1.65]}, "by_charge": {"+1": {"nearest_atoms_Å": {"O": [2.12, 2.13, 2.13, 2.13]}, "guest_off_its_site_Å": 0.11, "largest_move_of_a_host_atom_Å": 0.59, "the_cell's_moment_μB": 1, "moment_on_the_guest_μB": 0.06, "highest_filled_orbital": {"eV": 0.14, "percent_on_the_guest": 6}, "lowest_empty_orbital": {"eV": 1.61, "percent_on_the_guest": 7}}, "0": {"nearest_atoms_Å": {"O": [2.14, 2.14, 2.14, 2.15]}, "guest_off_its_site_Å": 0.05, "largest_move_of_a_host_atom_Å": 0.54, "the_cell's_moment_μB": 0, "highest_filled_orbital": {"eV": 0.31, "percent_on_the_guest": 6}, "lowest_empty_orbital": {"eV": 9.96, "percent_on_the_guest": 3}}, "-2": {"nearest_atoms_Å": {"O": [2.15, 2.16, 2.16, 2.18], "Be": [2.5, 2.52]}, "guest_off_its_site_Å": 0.07, "largest_move_of_a_host_atom_Å": 0.56, "the_cell's_moment_μB": 0, "highest_filled_orbital": {"eV": 6.15, "percent_on_the_guest": 6}, "lowest_empty_orbital": {"eV": 9.99, "percent_on_the_guest": 3}}}}, "DD-RSH-CAM": {"moments_and_shares": "Hirshfeld's and Voronoi's, in our DFT code", "nearest_atoms_of_the_replaced_atom_Å": {"O": [1.64, 1.64, 1.64, 1.65]}, "by_charge": {"+2": {"nearest_atoms_Å": {"O": [2.13, 2.13, 2.13, 2.15, 2.63]}, "guest_off_its_site_Å": 0.12, "largest_move_of_a_host_atom_Å": 0.59, "the_cell's_moment_μB": 2, "moment_on_the_guest_μB": 0.13, "highest_filled_orbital": {"eV": -0.19, "percent_on_the_guest": 4}, "lowest_empty_orbital": {"eV": 4.47, "percent_on_the_guest": 7}}, "+1": {"nearest_atoms_Å": {"O": [2.12, 2.13, 2.13, 2.13]}, "guest_off_its_site_Å": 0.09, "largest_move_of_a_host_atom_Å": 0.56, "the_cell's_moment_μB": 1, "moment_on_the_guest_μB": 0.07, "highest_filled_orbital": {"eV": 0.05, "percent_on_the_guest": 5}, "lowest_empty_orbital": {"eV": 4.7, "percent_on_the_guest": 8}}, "0": {"nearest_atoms_Å": {"O": [2.14, 2.14, 2.14, 2.14, 2.66]}, "guest_off_its_site_Å": 0.04, "largest_move_of_a_host_atom_Å": 0.53, "the_cell's_moment_μB": 0, "highest_filled_orbital": {"eV": 0.22, "percent_on_the_guest": 6}, "lowest_empty_orbital": {"eV": 12.12, "percent_on_the_guest": 3}}, "-2": {"nearest_atoms_Å": {"O": [2.15, 2.15, 2.15, 2.17], "Be": [2.5, 2.52]}, "guest_off_its_site_Å": 0.06, "largest_move_of_a_host_atom_Å": 0.55, "the_cell's_moment_μB": 0, "highest_filled_orbital": {"eV": 6.7, "percent_on_the_guest": 6}, "lowest_empty_orbital": {"eV": 12.14, "percent_on_the_guest": 3}}}}}, "structure": {"host": {"relaxed_in": "r²SCAN", "relaxed_by": "our DFT code", "cell": {"a": 2.691, "c": 4.371}, "sites": [["Be", "2b", "1/3", "2/3", 0], ["O", "2b", "1/3", "2/3", 0.3777]], "starting_structure": "a measured one from the Crystallography Open Database"}, "defect_in_r²SCAN": {"supercell_vectors_Å": [[6.727, 6.991, 0.0], [-2.691, 9.321, 0.0], [4.036, 2.33, 8.741]], "the_16_nearest_atoms_from_the_guest_by_charge_Å": {"+1": [["O", -0.02, 0.0, 2.14], ["O", 1.71, -0.99, -0.81], ["O", -0.02, 1.99, -0.8], ["O", -1.73, -0.99, -0.79], ["O", -0.01, 0.0, -2.72], ["Be", 1.36, 2.44, -0.14], ["Be", 1.42, -2.41, -0.15], ["Be", 2.8, -0.05, -0.15], ["Be", 1.46, -0.86, 2.24], ["Be", -2.81, -0.02, -0.14], ["Be", -0.02, 1.71, 2.24], ["Be", -1.47, -2.41, -0.14], ["Be", -1.5, -0.85, 2.23], ["Be", -1.37, 2.46, -0.15], ["Be", -1.45, -0.82, -2.34], ["Be", -0.02, 1.66, -2.35]], "0": [["O", -1.75, -1.0, -0.73], ["O", 1.74, -1.0, -0.75], ["O", -0.02, 0.01, 2.15], ["O", -0.02, 2.01, -0.74], ["O", -0.01, 0.0, -2.67], ["Be", 1.37, -0.8, 2.3], ["Be", 1.41, -2.4, -0.07], ["Be", 1.36, 2.44, -0.07], ["Be", 2.8, -0.05, -0.06], ["Be", -0.02, 1.61, 2.3], ["Be", -1.41, -0.79, 2.29], ["Be", -2.81, -0.02, -0.07], ["Be", -1.47, -2.4, -0.06], ["Be", -1.45, -0.82, -2.27], ["Be", -1.37, 2.46, -0.06], ["Be", -0.02, 1.67, -2.28]], "-2": [["O", 1.75, -1.04, -0.65], ["O", -1.78, -1.07, -0.55], ["O", 0.02, 2.09, -0.55], ["O", -0.03, -0.01, 2.18], ["Be", -1.41, -0.42, -2.02], ["Be", -0.32, 1.45, -2.03], ["O", 0.19, -0.15, -2.71], ["Be", 2.8, -0.08, 0.03], ["Be", -2.8, -0.04, 0.06], ["Be", 1.42, -2.42, 0.03], ["Be", -1.36, 2.46, 0.07], ["Be", 1.38, 2.45, 0.05], ["Be", 1.5, -0.89, -2.22], ["Be", -1.47, -2.44, 0.05], ["Be", 1.35, -0.8, 2.38], ["Be", -0.01, 1.57, 2.38]]}}}, "notes": {"on all the methods": ["Charges from +2 to −2 were calculated, in a supercell of 104 atoms whose images lie 9.7 Å apart. There, at one mean-value k-point, away from Γ, VASP relaxed 49 defect structures with PBEsol, and then, with r²SCAN, the best at each charge that the defect held. A relaxation stops, often at its first step in the second functional, once it is predicted to gain under 4 meV more in the first or 8 meV in the second (16 after its first step), and that gain is counted. One that runs out of steps may have up to 50 meV left. The size correction (after Kumagai and Oba) uses a static permittivity of 6.7 to 7.5 by axis. Of the structures in PBEsol, 28 began from random distortions, at charges of 0, −1 and −2, and one of these came to no usable end. Where PBEsol left other forms near the best there, the lowest few were relaxed in r²SCAN too. That stage found no clearly lower state that is counted.", "At a charge of +2 at least one starting structure didn't settle, or moved atoms too far out for this cell, and is left out.", "An electron that might trap itself beside it wasn't sought.", "This Sr has its usual valence at a charge of 0, so at −2 the last electrons may be trapped on the host's atoms beside it.", "Only the nearest neighbours are listed, so longer bonds may be left out.", "Every value leaves out spin–orbit coupling, which in r²SCAN hardly changes the host's gap.", "The host was relaxed with its symmetry kept. On a coarser k-mesh that both codes took, VASP's gap with the supercell's PAW files differs from our DFT code's in HSE06 by +0.000 eV (+0.0%), and in DD-RSH-CAM by −0.006 eV (−0.1%).", "DD-RSH-CAM's share of exact exchange comes from the electronic permittivity in r²SCAN, and wasn't made self-consistent. Fitted to the screening in the random-phase approximation on r²SCAN's bands, its inverse range is 1.55 Å⁻¹.", "The search can still miss a lower structure. In 91 settled defects of a random sample, twelve further random starting structures at each charge that they held lowered the least energy at some Fermi level by over 0.1 eV in 11, in r²SCAN's first supercell. The median of those falls was 0.4 eV (17% of the gap), and the largest 1.9 eV. Counting unstable charges too, 27 of 424 states fell by over 0.1 eV. This record's values include no such further random structures.", "To scale any error here, 0.1 eV is 1% of this crystal's gap in HSE06. The tests and other runs of ours that the methods' notes cite mostly used earlier builds of the programs."], "on r²SCAN": ["Aligned by the mean electrostatic potential, HSE06's valence-band top lies 0.89 eV below r²SCAN's, and its conduction-band bottom 0.10 eV above r²SCAN's, whose gap is 8.57 eV with the supercell's settings. Unless it is said below, a deep level stays put while those edges move, so its depth changes by that edge's shift.", "With r²SCAN, VASP also relaxed the states that are stable or nearly so in a larger supercell, of 224 atoms whose images lie 12.5 Å apart, and corrected them likewise. That changed their energies by −0.17 eV at +1 with the hole trapped, −0.16 eV at +1 with the hole trapped in another way, −0.23 eV at 0, −0.29 eV at −1 and −0.36 eV at −2. The results include those changes, while the structures and the relaxation that follows a capture are the first cell's. Any other charge takes the change of the nearest one that was repeated without a trapped carrier. Counting from the valence-band top, the first cell alone gave (+1/0) at 1.56 eV; (0/−2) at 9.12 eV. A still larger cell might move the formation energy by up to as much again, either way.", "At the level (+1/0) the hole is localised on a single O (one with 3 Be and 1 Sr neighbours). Its energy is taken from the orbital that it empties, in the distorted cell with that orbital filled, since r²SCAN would spread it out, and moves with the valence-band top from r²SCAN to HSE06. The level (0/−2) takes more than one electron at once (negative U), and there the charge −1 lies 0.30 eV higher.", "At a charge of 0, it has 4 O at 2.14 Å, where Be had 4 O at 1.64 Å. At a charge of −2, it has 4 O at 2.14 to 2.18 Å and 2 Be at 2.51 Å, where Be had 4 O at 1.64 Å and 2 Be at 2.68 Å. At a charge of +1 the defect has the localised hole. 62% of its orbital is on one O, with 13% on one Sr and 6% on another O nearby. The first O's 3 bonds to Be, of 1.61 Å, lengthen by 0.11 Å, and its bond to Sr, of 2.15 Å, hardly changes.", "At a charge of +1 the defect can capture an electron from the conduction-band bottom, which frees 8.06 eV. The atoms then move, by 1.0 amu^½ Å in mass-weighted distance, and give 1.18 eV to phonons, so the emission peaks at 6.88 eV. Of that relaxation, 0.40 eV is the correction for the cell's size, mostly for the ions' polarisation beyond it. The motion and its forces are only those within the cell. By the forces that set off that motion, the phonons' mean energy is 107 meV, and so the Huang–Rhys factor is 11. That makes the band 0.84 eV wide at half its height in the cold, and 0.85 eV at 300 K. The two states' parabolas cross 10.0 eV up, which is the classical barrier to capture without light. Any error in HSE06's gap passes into these energies. Stiff modes rule the phonons' mean energy, so the Huang–Rhys factor is a lower bound. In our tests of an earlier version of this method in GaN, emission peaks were 0.15 to 0.9 eV too low, or 4 to 26% of its gap.", "By this method a hole also traps itself in the perfect crystal, by 0.62 eV, so no more than the rest of its depth binds it to the defect.", "O₂ is taken as no richer than at 1000 K and 1 bar, and all else is at 0 K.", "The supercell's shape and volume were held, and the strain around this Sr reaches its images, so the formation energies may be too high or too low.", "HSE06 often makes so wide a gap too narrow, by a few tenths of an eV or, in the widest, by over 2 eV, so levels may lie further from one edge or both than is given, and one just inside the true gap may be missed. The edges' error also passes into the formation energies of charged states, and of those with a shallow or localised carrier.", "The chemical potentials rest on energies at 0 K in r²SCAN, by our DFT code, of the elements, the host and any competing phases, each relaxed within its symmetry and searched for lower magnetic states in small cells. Those phases were picked from lists of known and predicted crystals by earlier calculations and learned potentials' estimates, so one may have been missed. Unmeasured cells that seem to be only the host with a little of the guest weren't counted.", "The formation energy depends only on the difference between the two chemical potentials, and other pairs may give the same.", "Between the charges 0 and −2 this Sr's Bader charge changes by only 0.12 e, so the carriers that make that difference probably lie mostly on the host's atoms."], "on HSE06": ["Our DFT code then relaxed the perfect cell and six of the defect's structures in HSE06, on the same lattice. The perfect cell's atoms hardly moved. The valence-band top and the gap of 9.56 eV are HSE06's by our DFT code for the crystal's own cell, whose atoms were relaxed likewise, but on a k-mesh and with its symmetry kept. That hardly changed the gap.", "At each structure's end our DFT code searched for a lower electronic state, with the net spin free. The atoms were held in that search, so it can miss a state that is lower only once they have moved. For the states that count it found none more than 0.03 eV lower.", "With r²SCAN, VASP also relaxed the states that are stable or nearly so in a larger supercell, of 224 atoms whose images lie 12.5 Å apart, and corrected them likewise. That changed their energies by −0.17 eV at +1, −0.23 eV at 0, −0.29 eV at −1 and −0.36 eV at −2. HSE06 wasn't run in that cell, and its energies at those charges are given the same changes. Any other charge takes the change of the nearest one that was repeated without a trapped carrier. Where its own hole is spread and not trapped, that state takes the change of the one without it.", "As the Fermi level rises through the gap, the defect's charge goes from +1 to 0, then −2. (+1/0) lies 0.57 eV above the valence-band top and 8.99 eV below the conduction-band bottom. (0/−2) lies 8.88 eV above the valence-band top and 0.68 eV below the conduction-band bottom. It takes more than one electron at once (negative U), and there the charge −1 lies 0.39 eV higher.", "Counting from the valence-band top, the study from r²SCAN's energies, in the same gap, has (+1/0) at 1.50 eV; (0/−2) at 9.05 eV. That study's energy at a charge of +1 isn't plain r²SCAN's, whose self-interaction tends to spread a carrier. The trapped hole's energy is taken from its orbital, as calculated in the same structure without that carrier.", "At a charge of 0, it has 4 O at 2.14 Å, where Be had 4 O at 1.64 Å. At a charge of +1, with one unpaired electron and 63% of the atoms' spin on one O, it has 4 O at 2.13 Å, where Be had 4 O at 1.64 Å. At a charge of −2, it has 4 O at 2.16 Å and 2 Be at 2.51 Å, where Be had 4 O at 1.64 Å and 2 Be at 2.68 Å.", "The defect's own relaxation in HSE06 gained 0.25 eV at +2, 0.00 eV at +1, 0.01 eV at 0, 0.01 eV at −1 and 0.01 eV at −2. With self-interaction taken out, the study in r²SCAN traps a hole 1.50 eV from the valence-band top, at a charge of +1. Methods can differ by half an eV or more on such a carrier, even on one structure.", "The following capture's numbers are only for information, and aren't settled, since one of its two states isn't counted as stable. At a charge of −2 the defect can capture a hole from the valence-band top, which frees 8.49 eV. The atoms then move, by 1.7 amu^½ Å in mass-weighted distance, and give 2.13 eV to phonons, so the emission peaks at 6.35 eV. Of that relaxation, 0.35 eV is the correction for the cell's size, mostly for the ions' polarisation beyond it. The motion and its forces are only those within the cell. By the forces that set off that motion, the phonons' mean energy is 100 meV, and so the Huang–Rhys factor is 21. That makes the band 1.09 eV wide at half its height in the cold, and 1.11 eV at 300 K. The two states' parabolas cross 4.7 eV up, which is the classical barrier to capture without light. Any error in HSE06's gap passes into these energies. This capture is at the level (−1/−2), 8.49 eV above the valence-band top and 1.08 eV below the conduction-band bottom. That isn't among the levels above, since the state at a charge of −1 misses being stable by 0.39 eV where it comes nearest. In that state, with one unpaired electron and 58% of the atoms' spin on one Sr, three Be and one O, it has 4 O at 2.15 to 2.17 Å, where Be had 4 O at 1.64 Å.", "HSE06 often makes so wide a gap too narrow, by a few tenths of an eV or, in the widest, by over 2 eV, so levels may lie further from one edge or both than is given, and one just inside the true gap may be missed.", "The search can miss holes that are trapped on separate anions, and the hybrid was given a further start for them only where its notes say so, on one choice of atoms. So a state with several holes may lie lower than any here, by some tenths of an eV or more, which would move or add levels on the valence band's side."], "on DD-RSH-CAM": ["Our DFT code then relaxed the perfect cell and six of the defect's structures in DD-RSH-CAM, on the same lattice. The perfect cell's atoms hardly moved. The valence-band top and the gap of 11.66 eV are DD-RSH-CAM's by our DFT code for the crystal's own cell, whose atoms were relaxed likewise, but on a k-mesh and with its symmetry kept. That narrowed the gap by 0.01 eV. DD-RSH-CAM's share of exact exchange falls from 100% at short range to 34% at long range, which is the inverse of the crystal's electronic permittivity, and is half way between at 0.3 Å.", "At each structure's end our DFT code searched for a lower electronic state, with the net spin free. The atoms were held in that search, so it can miss a state that is lower only once they have moved. For the states that count it found none more than 0.03 eV lower.", "With r²SCAN, VASP also relaxed the states that are stable or nearly so in a larger supercell, of 224 atoms whose images lie 12.5 Å apart, and corrected them likewise. That changed their energies by −0.17 eV at +1, −0.23 eV at 0, −0.29 eV at −1 and −0.36 eV at −2. DD-RSH-CAM wasn't run in that cell, and its energies at those charges are given the same changes. Any other charge takes the change of the nearest one that was repeated without a trapped carrier. Where its own hole is spread and not trapped, that state takes the change of the one without it.", "As the Fermi level rises through the gap, the defect's charge goes from +2 to +1, then 0, then −2. (+2/+1) lies 1.42 eV above the valence-band top and 10.24 eV below the conduction-band bottom. (+1/0) lies 2.02 eV above the valence-band top and 9.65 eV below the conduction-band bottom. (0/−2) lies 10.37 eV above the valence-band top and 1.29 eV below the conduction-band bottom. It takes more than one electron at once (negative U), and there the charge −1 lies 0.43 eV higher.", "Counting from the valence-band top, the study from r²SCAN's energies, in HSE06's gap of 9.6 eV, has (+1/0) at 1.50 eV; (0/−2) at 9.05 eV. That puts (+1/0) 8.06 eV and (0/−2) 0.51 eV below HSE06's conduction-band bottom. That study's energy at a charge of +1 isn't plain r²SCAN's, whose self-interaction tends to spread a carrier. The trapped hole's energy is taken from its orbital, as calculated in the same structure without that carrier.", "At a charge of 0, it has 4 O at 2.14 Å, where Be had 4 O at 1.64 Å. At a charge of +1, with one unpaired electron and 75% of the atoms' spin on one O, it has 4 O at 2.13 Å, where Be had 4 O at 1.64 Å. At a charge of +2, with two unpaired electrons and 76% of the atoms' spin on two O, it has 4 O at 2.14 Å, where Be had 4 O at 1.64 Å. At a charge of −2, it has 4 O at 2.15 Å and 2 Be at 2.51 Å, where Be had 4 O at 1.64 Å and 2 Be at 2.68 Å.", "The defect's own relaxation in DD-RSH-CAM gained 0.55 eV at +2, 0.04 eV at +1, 0.02 eV at 0, 0.02 eV at −1 and 0.03 eV at −2. With self-interaction taken out, the study in r²SCAN traps a hole 1.50 eV from the valence-band top, at a charge of +1. Methods can differ by half an eV or more on such a carrier, even on one structure.", "At a charge of +1 the defect can capture an electron from the conduction-band bottom, which frees 9.65 eV. The atoms then move, by 1.1 amu^½ Å in mass-weighted distance, and give 1.38 eV to phonons, so the emission peaks at 8.26 eV. Of that relaxation, 0.38 eV is the correction for the cell's size, mostly for the ions' polarisation beyond it. The motion and its forces are only those within the cell. By the forces that set off that motion, the phonons' mean energy is 106 meV, and so the Huang–Rhys factor is 13. That makes the band 0.90 eV wide at half its height in the cold, and 0.92 eV at 300 K. The two states' parabolas cross 12.3 eV up, which is the classical barrier to capture without light. Any error in DD-RSH-CAM's gap passes into these energies. Stiff modes rule the phonons' mean energy, so the Huang–Rhys factor is a lower bound. This hybrid's light, as it's calculated here, wasn't checked against measurement.", "In our tests on oxides of Zn, Cd or main-group metals, DD-RSH-CAM's gap was usually wider than the measured one, in nine of them by 0.7 eV on average. So this gap may be too wide, and levels may lie nearer one edge or both than is given.", "The search can miss holes that are trapped on separate anions, and the hybrid was given a further start for them only where its notes say so, on one choice of atoms. So a state with several holes may lie lower than any here, by some tenths of an eV or more, which would move or add levels on the valence band's side."]}, "run_times": ["HSE06 single point, with a search for lower states, in our DFT code, 2 runs (104 atoms): 123 to 230 s each on 8 vCPUs (AMD EPYC, Intel Xeon).", "HSE06 relaxation, with a search for lower states, in our DFT code, 7 runs (104 atoms): 61 to 1,672 s each on 8 vCPUs (AMD EPYC, Intel Xeon).", "HSE06 band edges of the host in our DFT code, 2 runs (4 atoms): 5 to 6 s each on 16 vCPUs (AMD EPYC).", "HSE06 relaxation of the host's own cell in our DFT code (4 atoms): 7 s on 8 vCPUs (AMD EPYC).", "DD-RSH-CAM single point, with a search for lower states, in our DFT code, 2 runs (104 atoms): 121 to 230 s each on 8 vCPUs (AMD EPYC).", "DD-RSH-CAM relaxation, with a search for lower states, in our DFT code, 7 runs (104 atoms): 119 to 5,171 s each on 8 vCPUs (AMD EPYC, Intel Xeon).", "DD-RSH-CAM band edges of the host in our DFT code (4 atoms): 6 s on 16 vCPUs (AMD EPYC).", "DD-RSH-CAM relaxation of the host's own cell in our DFT code (4 atoms): 14 s on 8 vCPUs (AMD EPYC).", "DD-RSH-CAM band edges of the host in our DFT code (4 atoms): 28 s on 8 vCPUs (Intel Xeon).", "HSE06 single point of a reference in our DFT code, 2 runs (1 to 2 atoms): 10 to 17 s each on 8 vCPUs (AMD EPYC).", "r²SCAN single point, with a search for lower states, in our DFT code, 4 runs (104 atoms): 35 to 68 s each on 8 vCPUs (AMD EPYC, Intel Xeon).", "r²SCAN single point of a reference in our DFT code, 2 runs (1 to 2 atoms): 3 s each on 8 vCPUs (AMD EPYC)."]}